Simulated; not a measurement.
{"formula": "La2Pt6Ga", "space_group": "C2/m", "property": "relaxed structure and formation energy", "method": {"name": "r²SCAN", "program": "our DFT code", "known_error": "On alloys and other crystals with few anions or none in our tests, it missed measured formation enthalpies by 0.05 eV per atom and volumes by 1.5% on average. Its competing phases and elements may have used any of our builds. Put on one zero, their energies agreed within 0.13 meV per atom in nine of ten, but about one magnetic run in fifty ended in another state."}, "notes": ["A learned potential took the relaxation's first steps, and DFT finished it. No distortion of lower symmetry was looked for, except any that an order of spins or orbitals brings, so the crystal may be unstable against one.", "The values with spin–orbit coupling rest on a further run, with no atom moved. All the others leave it out. In our tests on six compounds, our DFT code and VASP differed by 0.01 eV per atom on average in the coupling's effect on the formation energy.", "The hull is built from a list of measured and predicted phases of these elements, in the same method. Most of those were relaxed by a learned potential and then loosely by DFT, which in a few left the potential's cell as it was.", "In our tests the cohesive energies of 22 transition metals missed by 0.4 eV per atom on average, and a compound carries its elements' errors in proportion.", "The states at the Fermi level are averaged over about 0.1 eV.", "A label such as Pt1 counts that element's sites, in the structure's order.", "The formation energy is relative to double hcp La, fcc Pt and α-Ga.", "Our list of phases has no other structure of this formula, so none was compared."], "structure": {"cell": {"a": 9.837, "b": 5.692, "c": 6.343, "beta": 103.92}, "sites": [["La", "4i", 0.3586, 0, 0.1557], ["Pt", "4i", 0.1177, 0, 0.6875], ["Pt", "8j", 0.1365, 0.2566, 0.3128], ["Ga", "2a", 0, 0, 0]], "relaxed_in": "r²SCAN", "before_relaxation": {"source": "a calculated one from the Alexandria database", "space_group": "C2/m", "cell": {"a": 9.9, "b": 5.736, "c": 6.363, "beta": 103.76}, "sites": [["La", "4i", 0.3579, 0, 0.1553], ["Pt", "4i", 0.1188, 0, 0.6881], ["Pt", "8j", 0.1356, 0.2578, 0.3129], ["Ga", "2a", 0, 0, 0]]}}, "values": {"formation_energy_eV_per_atom": -1.036, "energy_above_hull_meV_per_atom": 15, "cohesive_energy_eV_per_atom": 6.01, "band_gap_eV": 0.0, "states_at_fermi_level_per_eV_per_atom": 0.39, "unenhanced_sommerfeld_coefficient_mJ_per_K2_per_mol_of_atoms": 0.91, "density_g_per_cm3": 14.63, "volume_Å3_per_atom": 19.15, "magnetic_order": "none", "formation_energy_with_spin_orbit_eV_per_atom": -0.992, "band_gap_with_spin_orbit_eV": 0.0, "states_at_fermi_level_with_spin_orbit_per_eV_per_atom": 0.42, "dimensions_of_bonding": 3, "is_polar": false, "nearest_neighbours_Å": {"Pt–Ga": 2.52, "La–Pt": 2.99}, "neighbours": {"La": "11 Pt at 2.99 to 3.63 Å, 3 Ga (2 at 3.42 and 1 at 3.43 Å) and 3 La (1 at 3.78 and 2 at 3.81 Å)", "Pt1": "1 Ga at 2.52 Å, 7 Pt at 2.79 to 2.90 Å and 3 La (2 at 3.01 and 1 at 3.32 Å)", "Pt2": "1 Ga at 2.57 Å, 6 Pt at 2.77 to 2.92 Å and 4 La at 2.99 to 3.63 Å", "Ga": "6 Pt (2 at 2.52 and 4 at 2.57 Å) and 6 La (4 at 3.42 and 2 at 3.43 Å) [icosahedron]"}, "lowest_mixture_of_other_formulas": [{"formula": "LaPt4Ga", "space_group": "Cmmm", "share_of_atoms": 0.524, "formation_energy_eV_per_atom": -0.981, "structure_is_by_analogy": true}, {"formula": "La7Pt16", "space_group": "I-42m", "share_of_atoms": 0.365, "formation_energy_eV_per_atom": -1.148, "structure_is_by_analogy": true}, {"formula": "La3Pt8Ga3", "space_group": "C2/m", "share_of_atoms": 0.111, "formation_energy_eV_per_atom": -1.066, "structure_is_from": "Alexandria"}], "energy_above_that_mixture_meV_per_atom": 15}, "notes_on_the_results": {"notes": ["No lower state came from starting with parallel spins."]}, "run_times": {"relaxation_and_ground_state": ["The learned potential PET-MAD, first guess at the structure, which DFT may not use (9 atoms): 11 s on 4 vCPUs (AMD EPYC).", "Our DFT code, r²SCAN single point, 4 runs (9 atoms): from 9 s (48 k-points, spin-polarised) to 15 s (180 k-points, spin-polarised, light settings) on 4 vCPUs (AMD EPYC), summing to 50 s.", "Our DFT code, r²SCAN single point (9 atoms, 540 k-points): 13 s on 16 vCPUs (AMD EPYC).", "Our DFT code, r²SCAN relaxation (9 atoms, 245 k-points, 6 steps): 12 s on 16 vCPUs (AMD EPYC).", "Our DFT code, r²SCAN single point with band energies (9 atoms, 288 k-points, bands at 375 k-points): 14 s on 16 vCPUs (AMD EPYC).", "Our DFT code, r²SCAN single point with density of states (9 atoms, 100 k-points, 800-point k-mesh for the density of states): 8 s on 16 vCPUs (AMD EPYC).", "Our DFT code, r²SCAN+SOC single point with density of states (9 atoms, 100 k-points, 800-point k-mesh for the density of states): 30 s on 16 vCPUs (Intel Xeon).", "Together these used 25 vCPU-minutes."]}}